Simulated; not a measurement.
{"formula": "SrPt2Cu3", "space_group": "P6/mmm", "property": "relaxed structure and formation energy", "method": {"name": "r²SCAN", "program": "our DFT code", "known_error": "On alloys and other crystals with few anions or none in our tests, it missed measured formation enthalpies by 0.05 eV per atom and volumes by 1.5% on average. Its competing phases and elements may have used any of our builds. Put on one zero, their energies agreed within 0.13 meV per atom in nine of ten, but about one magnetic run in fifty ended in another state."}, "notes": ["A learned potential took the relaxation's first steps, and DFT finished it. No distortion of lower symmetry was looked for, except any that an order of spins or orbitals brings, so the crystal may be unstable against one.", "The values with spin–orbit coupling rest on a further run, with no atom moved. All the others leave it out. In our tests on six compounds, our DFT code and VASP differed by 0.01 eV per atom on average in the coupling's effect on the formation energy.", "The hull is built from a list of measured and predicted phases of these elements, in the same method. Most of those were relaxed by a learned potential and then loosely by DFT, which in a few left the potential's cell as it was.", "In our tests the cohesive energies of 22 transition metals missed by 0.4 eV per atom on average, and a compound carries its elements' errors in proportion.", "The states at the Fermi level are averaged over about 0.1 eV.", "The formation energy is relative to fcc Sr (ferromagnetic in r²SCAN, unlike the real metal; the moments lower that metal by about 8 meV per Sr atom), fcc Pt and fcc Cu.", "Our list of phases has no other structure of this formula, so none was compared."], "structure": {"cell": {"a": 5.322, "c": 4.138}, "sites": [["Sr", "1a", 0, 0, 0], ["Pt", "2c", "1/3", "2/3", 0], ["Cu", "3g", 0.5, 0, 0.5]], "relaxed_in": "r²SCAN", "before_relaxation": {"source": "a calculated one from the Alexandria database", "space_group": "P6/mmm", "cell": {"a": 5.378, "c": 4.182}, "sites": [["Sr", "1a", 0, 0, 0], ["Pt", "2c", "1/3", "2/3", 0], ["Cu", "3g", 0.5, 0, 0.5]]}}, "values": {"formation_energy_eV_per_atom": -0.38, "energy_above_hull_meV_per_atom": 93, "cohesive_energy_eV_per_atom": 4.52, "band_gap_eV": 0.0, "states_at_fermi_level_per_eV_per_atom": 0.32, "unenhanced_sommerfeld_coefficient_mJ_per_K2_per_mol_of_atoms": 0.75, "density_g_per_cm3": 10.93, "volume_Å3_per_atom": 16.92, "magnetic_order": "none", "formation_energy_with_spin_orbit_eV_per_atom": -0.357, "band_gap_with_spin_orbit_eV": 0.0, "states_at_fermi_level_with_spin_orbit_per_eV_per_atom": 0.35, "dimensions_of_bonding": 3, "is_polar": false, "nearest_neighbours_Å": {"Pt–Cu": 2.58, "Sr–Pt": 3.07}, "neighbours": {"Sr": "6 Pt at 3.07 Å and 12 Cu at 3.37 Å", "Pt": "6 Cu at 2.58 Å, 3 Sr at 3.07 Å and 3 Pt at 3.07 Å", "Cu": "4 Pt at 2.58 Å, 4 Cu at 2.66 Å and 4 Sr at 3.37 Å [icosahedron]"}, "lowest_mixture_of_other_formulas": [{"formula": "SrPt2", "space_group": "Fd-3m", "share_of_atoms": 0.5, "formation_energy_eV_per_atom": -0.946, "structure_is_from": "the Materials Project"}, {"formula": "Cu", "share_of_atoms": 0.5}], "energy_above_that_mixture_meV_per_atom": 93}, "notes_on_the_results": {"notes": ["No lower state came from starting with parallel spins."]}, "run_times": {"relaxation_and_ground_state": ["The learned potential PET-MAD, first guess at the structure, which DFT may not use (6 atoms): 17 s on 4 vCPUs (AMD EPYC).", "Our DFT code, r²SCAN single point, 5 runs (6 atoms): from 5 s (441 k-points, light settings) to 12 s (441 k-points, spin-polarised, light settings) on 4 vCPUs (AMD EPYC), summing to 42 s.", "Our DFT code, r²SCAN relaxation (6 atoms, 441 k-points, 5 steps): 10 s on 4 vCPUs (AMD EPYC).", "Our DFT code, r²SCAN relaxation (6 atoms, 1,200 k-points, 4 steps): 9 s on 16 vCPUs (AMD EPYC).", "Our DFT code, r²SCAN single point with band energies (6 atoms, 640 k-points, bands at 192 k-points): 13 s on 4 vCPUs (AMD EPYC).", "Our DFT code, r²SCAN single point with density of states (6 atoms, 252 k-points, 2,016-point k-mesh for the density of states): 10 s on 4 vCPUs (AMD EPYC).", "Our DFT code, r²SCAN+SOC single point with density of states (6 atoms, 252 k-points, 2,016-point k-mesh for the density of states): 15 s on 16 vCPUs (AMD EPYC).", "Together these used 13 vCPU-minutes."]}}